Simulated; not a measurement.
{"formula": "PuO(AsO4)", "space_group": "C2/c", "property": "band gap", "method": {"name": "HSE06, without phonons or spin–orbit coupling", "program": "dft", "known_error": "We have no test on such magnets, and in our tests on four magnetic dioxides of actinides HSE06 missed the measured gap by 0.3 eV on average."}, "notes": ["Spin–orbit coupling, which is left out, splits a partly filled f shell, and may change this gap markedly.", "Coordinates of k are in the reciprocal axes of the conventional cell.", "The remaining notes are on the crystal's structure and ground state.", "A partly filled 5f shell has several states in r²SCAN, and a calculation can end in one that is up to 0.1 eV per atom above the lowest, with another gap and another ranking of the magnetic orders.", "r²SCAN puts the filled 5f levels of plutonium too high and the empty ones too low, so the real gap may be much wider than r²SCAN's, as it was by 1.5 to 2 eV in our tests of three dioxides.", "r²SCAN can choose the wrong magnetic order, or give one to a crystal that really has none."], "caution": "The crystal's structure or ground state is in some doubt; see the notes after the results.", "values": {"band_gap_eV": 2.87, "gap_type": "indirect", "valence_top_at": "zone-boundary point k = (0, 0, 0.5)", "conduction_bottom_at": "zone-boundary point k = (0.5, 0.5, 0)", "least_direct_gap_eV": 2.99, "least_direct_gap_at": "zone-boundary point k = (0.5, 0.5, 0)", "band_gap_with_spin_orbit_eV": null}, "structure": {"cell": {"a": 8.17, "b": 7.784, "c": 7.961, "beta": 120.14}, "sites": [["Pu", "4a", 0, 0, 0], ["As", "4e", 0, 0.3907, 0.25], ["O", "4e", 0, 0.941, 0.25], ["O", "8f", -0.0151, 0.2674, 0.0672], ["O", "8f", 0.192, 0.5171, 0.3375]], "relaxed_in": "r²SCAN", "starting_structure": "a calculated one from the Alexandria database"}, "ground_state": {"method": "r²SCAN", "program": "dft", "energy_above_hull_meV_per_atom": 35, "band_gap_eV": 1.24, "band_gap_with_spin_orbit_eV": 1.16, "magnetic_order": "antiferromagnetic"}, "notes_on_the_results": {"notes": ["HSE06 with spin–orbit coupling isn't set up here for magnets. The change that the coupling makes in r²SCAN would leave a gap of 2.79 eV, but what it does to this partly filled shell there needn't hold in HSE06.", "The remaining notes are on the crystal's structure and ground state.", "The ground state's moments on plutonium are the spins alone, without the orbital moments that spin–orbit coupling brings. The real moments on plutonium, and their order, may be quite different, or they may vanish."]}, "run_times": {"this_property": ["HSE06 single point with band energies, 2 runs (14 atoms, 32 k-points, spin-polarised): 5.3 min (bands at 5 k-points) and 7.1 min (bands at 3 k-points) on 16 vCPUs (Intel Xeon).", "PBEsol+U single point, 2 runs (14 atoms, 12 k-points, spin-polarised): 14 to 17 s each on 4 vCPUs.", "PBEsol+U search for the lowest filling of the orbitals (14 atoms, 12 k-points, spin-polarised, light settings): 30 s on 4 vCPUs (AMD EPYC).", "Together these used 3.4 vCPU-hours."]}}